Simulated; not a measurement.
{"formula": "BaLa2ZnO5", "space_group": "I4/mcm", "property": "point defect", "of": {"defect": "Li on Zn's site"}, "method": {"name": "r²SCAN supercell at one k-point, searched from several starting structures in PBEsol, corrected for its size, and set against HSE06's band edges", "program": "VASP 6.6.1, with our DFT code for the band edges and the permittivity, and pydefect 0.10.1 for the correction", "known_error": "Twenty-four acceptors' levels were 0.26 eV from measured ones on average, and mostly too deep, and localised holes were up to 0.8 eV too deep; formation energies were 0.5 eV off for Schottky and Frenkel pairs, nearly all in halides, and a like calculation of neutral oxygen vacancies was 0.8 eV off."}, "notes": ["Charges from +1 to −1 were calculated, in a supercell of 72 atoms whose images lie 9.8 Å apart. There, at one mean-value k-point, away from Γ, VASP relaxed nine defect structures with PBEsol, and then, with r²SCAN, the best at each charge that the defect held. A relaxation stops, often at its first step in the second functional, once it is predicted to gain under 4 meV more in the first or 8 meV in the second, and that gain is counted. One that runs out of steps may have up to 50 meV left. The size correction (after Kumagai and Oba) uses a static permittivity of 25 to 34 by axis.", "The remaining notes are on the crystal's structure and ground state.", "The gap in r²SCAN is typically 20 to 30% too narrow, by our tests."], "caution": "Some of these results are doubtful; see the notes after them.", "structure": {"cell": {"a": 6.905, "c": 11.588}, "sites": [["Ba", "4a", 0, 0, 0.25], ["La", "8h", 0.1747, 0.6747, 0], ["Zn", "4b", 0, 0.5, 0.25], ["O", "4c", 0, 0, 0], ["O", "16l", 0.1452, 0.6452, 0.3661]], "relaxed_in": "r²SCAN", "starting_structure": "a measured one from the Crystallography Open Database"}, "values": {"host_band_gap_eV": 4.65, "stable_charges": [1, 0, -1], "transition_levels": [{"charges": "+1/0", "above_valence_band_eV": 0.55, "below_conduction_band_eV": 4.11}, {"charges": "0/-1", "above_valence_band_eV": 0.66, "below_conduction_band_eV": 3.99, "kind": "hole localised at the defect"}], "formation_energy_with_fermi_level_at_valence_band_top_eV": {"+1": 0.26, "0": 0.81, "-1": 1.47}, "formation_energy_with_fermi_level_in_mid_gap_eV": -0.86, "growth_for_these_energies": {"favours_the_defect": "most", "chemical_potentials_from_elements_at_0_K_eV": {"Li": -2.42, "Zn": -2.5}, "in_equilibrium_with": ["O₂ gas at 1000 K and 1 bar", "solid Li₂O from the Materials Project", "solid BaLa₂O₄ from the Materials Project"]}, "unpaired_electrons": {"+1": 0, "0": 1, "-1": 0}, "capture_of_a_carrier": {"charge_before": 0, "captures": "electron", "zero_phonon_line_eV": 3.99, "relaxation_energy_eV": 1.22, "mean_phonon_energy_meV": 54, "huang_rhys_factor": 22.5, "classical_barrier_to_nonradiative_capture_eV": 1.58, "emission_peak_if_radiative_eV": 2.77, "emission_width_at_300_K_eV": 0.68}}, "ground_state": {"method": "r²SCAN", "program": "our DFT code", "energy_above_hull_meV_per_atom": 0, "magnetic_order": "none"}, "notes_on_the_results": {"notes": ["Aligned by the mean electrostatic potential, HSE06's valence-band top lies 0.75 eV below r²SCAN's, and its conduction-band bottom 0.29 eV above r²SCAN's, whose gap is 3.61 eV with the supercell's settings. Unless it is said below, a deep level stays put while those edges move, so its depth changes by that edge's shift.", "At the level (0/−1) the hole is localised on a pair of O that were 2.83 Å apart. Its energy is taken from the orbital that it empties, in the distorted cell with that orbital filled, since r²SCAN would spread it out, and moves with the valence-band top from r²SCAN to HSE06.", "At a charge of −1, it has 4 O at 1.98 Å, where Zn had 4 O at 1.95 Å. At a charge of +1, it has 4 O at 1.81 to 1.87 Å, where Zn had 4 O at 1.95 Å, and lies 0.3 Å off the site, and two O have formed a bond of 1.52 Å. At a charge of 0 the defect has the localised hole. It is shared by two O, which close from 2.83 to 2.41 Å and hold 42% of its orbital each.", "At a charge of 0 the defect can capture an electron from the conduction-band bottom, which frees 3.99 eV. The atoms then move, by 2.6 amu^½ Å in mass-weighted distance, and give 1.22 eV to phonons, so the emission peaks at 2.77 eV. Of that relaxation, 0.34 eV is the correction for the cell's size, mostly for the ions' polarisation beyond it. The motion and its forces are only those within the cell. By the forces that set off that motion, the phonons' mean energy is 54 meV, and so the Huang–Rhys factor is 23. That makes the band 0.61 eV wide at half its height in the cold, and 0.68 eV at 300 K. The two states' parabolas cross 1.6 eV up, which is the classical barrier to capture without light. Any error in HSE06's gap passes into these energies. Stiff modes rule the phonons' mean energy, so the Huang–Rhys factor is a lower bound. In our tests in GaN, this method's emission peaks were 0.15 to 0.9 eV too low.", "Much of the conduction-band bottom lies on La, whose 4f levels r²SCAN misplaces, so the defect's levels are less sure than usual.", "By this method a hole also traps itself in the perfect crystal, by 0.33 eV, so no more than the rest of its depth binds it to the defect.", "O₂ is taken as no richer than at 1000 K and 1 bar, and all else is at 0 K. With the Fermi level less than 3.18 eV below the conduction-band bottom its energy is below zero, so it would form until it had pushed the Fermi level back.", "The charge 0 is stable by only 0.06 eV, which is within this method's error, so it may not be stable at all. This Li has no valence electron left to give once the defect's charge is −1, so at +1 the further holes are on the host's atoms. Only the nearest neighbours are listed, so longer bonds may be left out. HSE06 often makes so wide a gap too narrow, by a few tenths of an eV or, in the widest, by over 2 eV, so levels may lie further from one edge or both than is given, and one just inside the true gap may be missed. The edges' error also passes into the formation energies of charged states, and of those with a shallow or localised carrier."]}, "run_times": {"this_property": ["Our DFT code, r²SCAN single point (18 atoms, 32 k-points): 10 s on 4 vCPUs (AMD EPYC).", "Our DFT code, HSE06 single point with band energies (18 atoms, 16 k-points, bands at 1 k-point): 37 s on 16 vCPUs (AMD EPYC).", "Our DFT code, r²SCAN single point with band energies (18 atoms, 75 k-points, bands at 4 k-points): 11 s on 4 vCPUs (AMD EPYC).", "Our DFT code, r²SCAN DFPT Γ-point phonons, permittivity and Born charges with their ground state (18 atoms, 32 k-points, further k-points of its own for the field's response): 23 s on 16 vCPUs (AMD EPYC).", "pydefect, finite-size charge corrections, 12 runs: 2 to 3 s each on 4 vCPUs, summing to 32 s.", "Its runs, timed or not, include those on the perfect crystal, and any on an element, but not those behind its hull of competing phases."]}}